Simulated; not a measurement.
{"material": "amorphous SiO₂/largely crystalline HfO₂ with an oxide layer of 50% Nb and 50% Zr", "family": "dipole layers between amorphous silica and largely crystalline hafnia", "design": {"dopant": "Nb", "codopant": "Zr", "share": 50}, "added_cations_1e14_per_cm2": {"Nb": 3.63, "Zr": 3.63}, "method": "Learned potentials made this structure. NEP89 quenched the two films, and PET-MAD relaxed them, and then, with every mass set to 25 u, melted the middle of the stack at 5000 K, held it at 3200 K for 4.5 ps, cooled it to 1400 K in 9 ps and then to 100 K, and relaxed it. r²SCAN at 500 eV (PAW, Γ point, dipole correction) then relaxed it for up to 12 steps, towards 0.12 eV/Å. Atoms tagged 0 stayed where the potentials put them, and those tagged 2 moved as one body. The undoped stacks' and crystalline oxides' values were calculated beforehand in the DFT code, with the same PAW files. A threshold shift is the vacuum step of a blank, which is the same stack with a layer of HfO₂, less this stack's.", "check_against_measurements": "This method missed its check: for six elements, differences between mean shifts were 0.32 V off, where 0.25 was allowed and predicting no change gives 0.44. That supports a large change's direction, and not its size. The other quantities are unchecked. No measured shift was compared for Nb. No measured shift was compared for Zr.", "limits": "There is no silicon channel, gate metal or fixed charge, and the layer was put at the interface by hand. The potentials have no explicit long-range electrostatics. PET-MAD's energies favour large dipoles more than r²SCAN's do, so it probably exaggerates differences between layers. The slab's free faces can set its gap. The melt's height is fixed by an assumed volume for each oxide, which the added thickness mostly repeats.", "note": "This is one small glass. Its step scatters from glass to glass by 0.6 to 1.2 V, depending on the layer, so only the mean of many is a prediction. A state's shares are as the DFT code divides it among the atoms, and another division would give other shares.", "zero_of_the_shifts": "The blank only adds HfO₂ to HfO₂, which should shift nothing, yet its vacuum step lies 0.26 ± 0.05 V from that of the stack with no layer, for an unknown cause. So the zero of these shifts is unsure by about that much, and those from the blank were mostly more negative than the measured ones. This layer's mean shift is negative from the blank and positive from the stack with no layer, so the calculation doesn't show which way it moves a threshold.", "threshold_shift_of_all_cells_V": {"mean": -0.132, "standard_error": 0.067, "cells": 126, "mean_from_the_stack_with_no_layer": 0.133}, "r2SCAN": {"vacuum_step_hafnia_less_silica_eV": -1.04, "slab_gap_eV": 3.092, "highest_filled_state_shares": {"O": 0.95, "Si": 0.0, "Hf": 0.04, "Zr": 0.0, "Nb": 0.01}, "lowest_empty_state_shares": {"O": 0.33, "Si": 0.03, "Hf": 0.0, "Zr": 0.01, "Nb": 0.62}, "threshold_shift_V": -0.422, "largest_force_left_eV_per_angstrom": 0.076, "dopants": {"Nb": {"effective_coordination_number": 4.93, "oxygen_bond_angstrom": 1.942, "share_of_its_oxygens_on_Si": 0.4, "share_of_its_oxygens_on_Hf": 0.35}, "Zr": {"effective_coordination_number": 4.82, "oxygen_bond_angstrom": 2.08, "share_of_its_oxygens_on_Si": 0.22, "share_of_its_oxygens_on_Hf": 0.33}}, "Si_O_Si_bridges": 43, "oxygens_on_one_Si": 10, "O_O_bonds": 0}, "structure_from_the_learned_potentials": {"cell_angstrom": [10.5, 10.5, 29.0], "elements": "O Si O O O O O O O O O O O Si Si Si O O Si Si O O O O Si Si O Si Si O Si O Si O O O O Si O Si Si O O O Si O O O O O Si O O O O O O O Si O Si O Si O O Si Si Si Si O O O Hf O O Hf Hf O O O O O O O O O O O O Hf O O O Hf O Hf O O O O O O Hf O Hf O O Hf Hf Hf O O Hf O O O Hf Hf O O O O Hf O Hf Hf O Hf O Hf O Hf O O Hf Hf O O O Hf O O O Hf Zr O Nb O O O Zr O Zr O O O O O Zr Nb O O Nb O O Nb O O O O", "tags": "01100111000100001100110111110001100100111000001010010110000111100011001111121122222111212221111211212221112211212222112211212122112221122211121211111111111111111111111111", "positions_angstrom": [[9.02, 7.674, 5.962], [3.739, 9.953, 12.606], [3.064, 7.129, 10.729], [6.569, 7.898, 8.572], [5.704, 0.952, 7.614], [3.956, 2.35, 16.343], [4.519, 0.107, 13.839], [2.514, 1.592, 9.823], [7.184, 9.766, 6.024], [5.627, 4.313, 5.396], [6.888, 3.154, 7.281], [9.3, 2.39, 14.402], [9.786, 10.264, 5.922], [10.114, 6.482, 6.3], [3.222, 9.884, 6.242], [6.782, 3.162, 5.653], [9.592, 8.597, 13.09], [9.522, 6.57, 14.984], [4.653, 4.762, 6.662], [9.652, 3.538, 5.937], [5.94, 6.208, 10.425], [0.502, 7.01, 10.398], [3.261, 10.345, 7.794], [5.771, 2.897, 9.628], [3.387, 6.932, 12.314], [1.88, 7.697, 9.722], [1.86, 9.358, 9.652], [8.263, 8.62, 12.218], [9.175, 4.836, 8.559], [6.327, 1.685, 5.162], [5.993, 0.391, 6.09], [6.87, 10.246, 9.771], [2.684, 1.973, 11.41], [0.166, 2.249, 5.795], [3.303, 5.57, 6.238], [8.515, 5.995, 11.534], [5.41, 5.811, 7.628], [2.508, 6.942, 6.654], [6.442, 1.577, 11.696], [5.634, 2.855, 11.233], [7.662, 8.931, 9.238], [2.224, 7.022, 8.247], [3.272, 8.268, 6.162], [9.987, 6.098, 7.892], [8.67, 9.215, 6.453], [1.891, 0.118, 5.621], [8.375, 8.347, 10.592], [4.352, 3.371, 7.498], [4.912, 6.611, 12.857], [10.084, 5.055, 5.49], [0.534, 0.724, 6.325], [9.926, 4.58, 9.957], [1.067, 7.062, 5.943], [4.101, 2.702, 11.642], [6.283, 4.072, 12.049], [8.748, 9.251, 8.074], [8.274, 3.358, 5.081], [9.363, 3.619, 7.52], [5.638, 2.512, 8.087], [0.589, 2.07, 16.391], [6.383, 0.036, 11.293], [2.614, 5.594, 12.886], [10.092, 5.794, 11.034], [4.597, 10.316, 5.522], [0.81, 0.624, 7.954], [6.348, 6.304, 8.828], [0.025, 3.089, 15.255], [1.481, 4.408, 12.892], [2.168, 0.381, 8.844], [7.698, 5.417, 8.823], [4.901, 9.87, 11.436], [0.179, 5.193, 12.39], [0.488, 7.724, 18.422], [6.192, 1.846, 14.991], [7.289, 8.885, 20.249], [2.045, 0.752, 23.486], [2.097, 10.296, 19.852], [0.122, 6.109, 19.673], [3.794, 7.151, 23.918], [3.794, 9.958, 23.859], [7.293, 9.96, 23.866], [7.296, 1.901, 23.917], [3.795, 4.708, 23.864], [7.492, 0.852, 19.606], [7.037, 5.388, 14.354], [3.753, 6.167, 20.123], [9.034, 4.755, 21.91], [8.074, 1.302, 16.88], [9.043, 7.476, 22.103], [9.044, 0.754, 23.489], [5.543, 10.003, 21.905], [2.593, 10.464, 15.788], [3.779, 8.861, 20.261], [5.65, 10.278, 19.737], [0.404, 8.839, 20.194], [2.045, 6.003, 23.491], [9.067, 3.189, 18.523], [7.293, 6.125, 20.027], [9.033, 10.004, 21.905], [9.011, 8.481, 18.446], [7.292, 4.711, 23.872], [5.543, 4.755, 21.91], [5.546, 0.753, 23.49], [10.112, 10.486, 15.143], [5.474, 5.004, 19.8], [5.456, 1.058, 18.004], [3.794, 1.899, 23.916], [0.295, 3.339, 22.391], [0.395, 2.288, 18.644], [1.984, 5.035, 19.768], [2.042, 4.75, 21.908], [5.558, 8.848, 18.361], [3.796, 8.589, 22.388], [2.045, 2.224, 22.099], [5.545, 7.476, 22.105], [2.042, 9.999, 21.903], [3.824, 7.588, 18.664], [8.978, 4.872, 19.725], [0.292, 9.958, 23.856], [0.295, 7.151, 23.916], [0.304, 8.517, 16.483], [0.311, 3.677, 20.275], [0.295, 8.588, 22.387], [7.582, 9.821, 15.023], [7.294, 3.344, 22.394], [9.141, 10.1, 19.752], [7.296, 7.152, 23.919], [3.795, 3.34, 22.39], [3.864, 0.897, 19.997], [7.142, 2.462, 18.323], [0.296, 1.9, 23.916], [9.043, 6.005, 23.494], [5.547, 2.226, 22.105], [5.334, 3.677, 18.137], [7.21, 7.502, 18.519], [5.546, 6.004, 23.494], [9.045, 2.228, 22.102], [0.293, 4.709, 23.862], [5.437, 6.367, 18.25], [3.724, 2.334, 18.496], [3.818, 3.617, 20.215], [2.044, 7.473, 22.101], [7.124, 3.586, 20.132], [7.294, 8.593, 22.391], [5.66, 7.148, 14.963], [7.166, 7.665, 13.026], [0.884, 10.466, 16.524], [2.596, 0.545, 12.174], [7.334, 7.343, 16.216], [4.796, 8.699, 15.782], [4.578, 0.258, 15.768], [1.221, 3.718, 14.331], [5.35, 3.734, 15.887], [9.852, 4.3, 16.069], [1.676, 3.138, 11.874], [2.018, 3.593, 18.367], [3.126, 8.46, 12.909], [2.089, 1.057, 18.193], [9.219, 8.553, 15.086], [6.74, 5.906, 12.15], [4.658, 5.566, 15.606], [7.218, 3.843, 16.576], [7.965, 1.152, 15.112], [2.144, 8.993, 18.256], [8.57, 5.88, 17.857], [8.358, 5.47, 15.912], [10.136, 0.283, 18.027], [0.35, 0.961, 20.22], [7.537, 10.057, 12.308], [2.136, 6.458, 18.208]]}, "structure_after_r2SCAN": {"cell_angstrom": [10.5, 10.5, 29.0], "elements": "O Si O O O O O O O O O O O Si Si Si O O Si Si O O O O Si Si O Si Si O Si O Si O O O O Si O Si Si O O O Si O O O O O Si O O O O O O O Si O Si O Si O O Si Si Si Si O O O Hf O O Hf Hf O O O O O O O O O O O O Hf O O O Hf O Hf O O O O O O Hf O Hf O O Hf Hf Hf O O Hf O O O Hf Hf O O O O Hf O Hf Hf O Hf O Hf O Hf O O Hf Hf O O O Hf O O O Hf Zr O Nb O O O Zr O Zr O O O O O Zr Nb O O Nb O O Nb O O O O", "tags": "01100111000100001100110111110001100100111000001010010110000111100011001111121122222111212221111211212221112211212222112211212122112221122211121211111111111111111111111111", "positions_angstrom": [[9.02, 7.674, 5.962], [3.795, 10.042, 12.529], [3.149, 7.23, 10.664], [6.569, 7.898, 8.572], [5.704, 0.952, 7.614], [4.281, 2.518, 16.089], [4.759, 0.133, 13.664], [2.572, 1.59, 9.797], [7.184, 9.766, 6.024], [5.627, 4.313, 5.396], [6.888, 3.154, 7.281], [9.567, 2.522, 14.19], [9.786, 10.264, 5.922], [10.114, 6.482, 6.3], [3.222, 9.884, 6.242], [6.782, 3.162, 5.653], [9.671, 8.76, 12.942], [9.712, 6.675, 14.702], [4.653, 4.762, 6.662], [9.652, 3.538, 5.937], [5.948, 6.191, 10.414], [0.547, 7.038, 10.38], [3.261, 10.345, 7.794], [5.756, 2.951, 9.609], [3.493, 7.046, 12.242], [1.909, 7.733, 9.704], [1.847, 9.387, 9.648], [8.294, 8.676, 12.16], [9.175, 4.836, 8.559], [6.327, 1.685, 5.162], [5.993, 0.391, 6.09], [6.897, 10.278, 9.704], [2.728, 2.024, 11.366], [0.166, 2.249, 5.795], [3.303, 5.57, 6.238], [8.576, 6.023, 11.51], [5.41, 5.811, 7.628], [2.508, 6.942, 6.654], [6.528, 1.62, 11.603], [5.676, 2.893, 11.215], [7.652, 8.937, 9.215], [2.224, 7.022, 8.247], [3.272, 8.268, 6.162], [9.987, 6.098, 7.892], [8.67, 9.215, 6.453], [1.891, 0.118, 5.621], [8.368, 8.348, 10.556], [4.352, 3.371, 7.498], [5.017, 6.772, 12.802], [10.084, 5.055, 5.49], [0.534, 0.724, 6.325], [9.956, 4.593, 9.943], [1.067, 7.062, 5.943], [4.157, 2.701, 11.653], [6.296, 4.103, 12.057], [8.748, 9.251, 8.074], [8.274, 3.358, 5.081], [9.363, 3.619, 7.52], [5.638, 2.512, 8.087], [0.847, 2.185, 16.189], [6.372, 0.083, 11.206], [2.747, 5.679, 12.746], [10.143, 5.819, 11.006], [4.597, 10.316, 5.522], [0.81, 0.624, 7.954], [6.348, 6.304, 8.828], [0.277, 3.198, 15.063], [1.627, 4.496, 12.748], [2.168, 0.381, 8.844], [7.698, 5.417, 8.823], [4.852, 9.985, 11.259], [0.272, 5.248, 12.355], [0.82, 7.885, 18.16], [6.479, 1.933, 14.806], [7.649, 9.054, 19.997], [2.393, 0.932, 23.217], [2.424, 10.465, 19.582], [0.459, 6.276, 19.402], [4.142, 7.331, 23.648], [4.142, 10.138, 23.589], [7.641, 10.14, 23.597], [7.644, 2.081, 23.647], [4.143, 4.888, 23.594], [7.823, 1.014, 19.357], [7.145, 5.41, 14.215], [4.099, 6.35, 19.825], [9.383, 4.935, 21.641], [8.426, 1.46, 16.674], [9.392, 7.656, 21.833], [9.392, 0.934, 23.219], [5.891, 10.183, 21.636], [2.862, 10.682, 15.508], [4.106, 9.034, 19.965], [5.977, 10.452, 19.488], [0.741, 9.003, 19.926], [2.393, 6.183, 23.221], [9.398, 3.346, 18.287], [7.642, 6.287, 19.789], [9.382, 10.184, 21.635], [9.341, 8.648, 18.159], [7.641, 4.891, 23.602], [5.892, 4.935, 21.64], [5.894, 0.933, 23.221], [10.307, 10.607, 14.967], [5.811, 5.183, 19.535], [5.777, 1.216, 17.756], [4.143, 2.079, 23.647], [0.644, 3.519, 22.121], [0.731, 2.454, 18.392], [2.332, 5.216, 19.494], [2.39, 4.93, 21.639], [5.933, 9.022, 18.135], [4.145, 8.769, 22.118], [2.394, 2.404, 21.83], [5.893, 7.656, 21.836], [2.39, 10.179, 21.634], [4.17, 7.775, 18.348], [9.33, 5.025, 19.484], [0.641, 10.138, 23.587], [0.644, 7.331, 23.647], [0.624, 8.624, 16.209], [0.66, 3.856, 20.01], [0.643, 8.768, 22.117], [7.79, 9.927, 14.92], [7.643, 3.524, 22.124], [9.474, 10.261, 19.498], [7.644, 7.332, 23.65], [4.144, 3.52, 22.121], [4.194, 1.077, 19.741], [7.471, 2.622, 18.091], [0.645, 2.08, 23.646], [9.392, 6.185, 23.224], [5.895, 2.406, 21.835], [5.674, 3.841, 17.877], [7.55, 7.679, 18.311], [5.894, 6.184, 23.225], [9.393, 2.408, 21.833], [0.642, 4.889, 23.592], [5.799, 6.544, 17.992], [4.048, 2.512, 18.247], [4.155, 3.801, 19.948], [2.393, 7.653, 21.832], [7.462, 3.756, 19.875], [7.642, 8.773, 22.121], [5.854, 7.352, 14.873], [7.283, 7.69, 13.028], [1.19, 10.586, 16.281], [2.618, 0.637, 12.207], [7.621, 7.474, 16.014], [4.941, 8.832, 15.75], [4.881, 0.464, 15.577], [1.514, 3.772, 14.176], [5.671, 3.931, 15.623], [10.149, 4.448, 15.857], [1.746, 3.252, 11.688], [2.351, 3.765, 18.106], [3.182, 8.556, 12.849], [2.426, 1.226, 17.933], [9.43, 8.659, 14.949], [6.808, 5.93, 12.138], [4.894, 5.75, 15.509], [7.544, 3.961, 16.332], [8.266, 1.248, 14.921], [2.446, 9.184, 17.954], [8.908, 6.033, 17.617], [8.634, 5.587, 15.729], [10.49, 0.408, 17.799], [0.684, 1.138, 19.97], [7.465, 10.048, 12.252], [2.472, 6.641, 17.946]]}, "run_times": ["melt and quench of 2 cells with the learned potential PET-MAD, 64 runs (170 atoms): 2,002 to 7,638 s each on 4 vCPUs (AMD EPYC, Intel Xeon).", "r²SCAN relaxation, 128 runs (170 atoms): 120 to 1,322 s each on 16 vCPUs (AMD EPYC, Intel Xeon).", "HSE06 single point, 4 runs (170 atoms): 693 to 792 s each on 16 vCPUs (AMD EPYC)."]}